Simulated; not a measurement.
{"property": "binding of a point defect to a dislocation", "host": "ZnTe", "host_structure": "zinc-blende", "dislocation": "30° Shockley partial", "burgers_vector": "1/6⟨112⟩, 2.50 Å long", "line": "⟨110⟩", "glide_plane": "{111}", "core": "Zn core", "form": "glide set, unreconstructed", "defect": "Te in place of Zn", "series": ["Substitutes for Zn, and its vacancy, at the 30° Shockley partial (Zn core) in ZnTe, by defect", "Te in place of Zn at the dislocations of ZnTe, by dislocation"], "definition": "The defect's energy in the perfect crystal less that at its best place found at the core, each over the same cell without it, so that a positive value means attraction. The defect is defined by the atoms added and removed, and may take any shape. The main value has the Fermi level at the middle of each method's own gap, and on each side the charge that HSE06 makes stable there, among those found. The cores' own bands keep their filling.", "cell": "A periodic cell of 576 atoms, 17.3 Å long along the line, has two straight dislocations of opposite sign, joined by a ribbon of intrinsic stacking fault. Each lies 21 Å from the nearest other, and the cell was strained to cancel its mean stress, except along the line. The two cores are chemically unlike, and can carry opposite charges, which shifts each one's electrostatic potential. One dislocation takes the defect.", "method": "Plane-wave PAW DFT in our DFT code, at 0 K, with no vibrations or spin–orbit coupling. Every run has a cutoff of 330 eV (the middle of its fade, and below the program's default for many elements), with our DFT code's larger frozen core for Te, and Gaussian smearing of 0.01 eV. r²SCAN relaxed the structures, at its own lattice. The values in HSE06 and a dielectric-dependent r²SCAN hybrid (12.7% exact exchange, which is 1/ε∞ in r²SCAN) are single points on those. Each supercell's energy follows our DFT code's search for lower electronic states, magnetic ones included. The reference is a perfect supercell of 576 atoms with the same length along the line. Forces are under 0.02 eV/Å, at the k-point (¼, ¼, ¼). Charged cells have Kumagai and Oba's correction, with r²SCAN's static permittivity (a mean of 10.5), and the two cells are aligned by the potential at the atoms farthest from the cores. A charge counts only where our own test finds its carriers bound to the defect, and not spread through the cell or along a core. A carrier that only a hybrid's own relaxation would trap is missed.", "search": "At the core the learned potential PET-MAD made 56 relaxations, from unlike sites and from random leaps. At each charge of the main search another learned potential relaxed 36 starts. DFT relaxed 29 structures: the lowest of those and some sites picked for their strain or bonding, and at other charges its own lowest and some with a bond opened. The perfect crystal was searched likewise, with 23 in DFT.", "known_errors": "This kind of calculation missed its small check against measurements. In Si, r²SCAN binds neutral O 44% and neutral B 90% more strongly than measured, and neutral Au 53% more weakly, though measurements average over sites. A weaker check of sites, mostly against images of nitride alloys, passed with 9 of 10: in eight cases in GaN, AlN and diamond (four from one experiment) r²SCAN puts the solute on the observed side of the core, as its size alone would, and in GaN it picks the dislocation that gathers more Al, but not the one that gathers more Mg. Binding energies in other hosts, and the charge levels, are unchecked. In 15 repeats, a cell with 1.8 times the atoms changed r²SCAN's binding by 0.025 eV (3%) on average, and by up to 0.08 eV (20%) for a charged dopant in GaAs. In 5, a longer line changed it by 0.016 eV (1%) on average. In 29 random cases, two searches from different seeds, one twice as wide and neither with exchanges of atoms, gave main values within 0.05 eV in 25. For a vacancy and an interstitial in SiC they differed by 0.6 and 0.7 eV (19 and 66%). In 6 cases the energy at some charge differed by over 0.1 eV, so the other charges and the levels are less sure. On 67 bindings in 14 semiconductors, r²SCAN in VASP differed by 0.024 eV (2%) on average, and at most by 0.18 eV (43%), for Cu in InP. That leaves out five in which VASP ended in another spin state, and those in which it gave no value. In 58 tests of r²SCAN, PBEsol and RPBE on small cells, these settings gave forces within 0.5% of those at 600 eV with the default cores.", "doubts": ["A charged defect's binding here includes the electrostatic potential of a charged line, which depends on the distance to the other core, and in a real crystal on its screening."], "charge": {"at_the_core": -2, "in_the_perfect_crystal": 0}, "binding_energy_eV": {"r²SCAN": 1.94, "HSE06": 1.86, "dielectric-dependent r²SCAN hybrid": 1.99}, "agreement": "All find attraction. They span 0.13 eV, or 7% of their mean size.", "by_charge": {"+2": {"r²SCAN at the core": "leaves holes in a band", "r²SCAN in the perfect crystal": "4 Te at 2.96–2.97 Å, 0.0 μB"}, "+1": {"r²SCAN at the core": "not calculated", "r²SCAN in the perfect crystal": "4 Te at 2.92–3.36 Å, 1.0 μB"}, "0": {"r²SCAN at the core": "3 Te at 2.86–2.96 Å, 0.0 μB", "r²SCAN in the perfect crystal": "3 Te at 2.90–2.91 Å, 0.0 μB", "binding_eV": {"r²SCAN": 1.3, "HSE06": 1.28}}, "−1": {"r²SCAN at the core": "1 Zn + 2 Te at 2.66–3.18 Å, 1.0 μB", "r²SCAN in the perfect crystal": "3 Te + 2 Zn at 2.88–3.54 Å, 1.0 μB", "binding_eV": {"r²SCAN": 1.97, "HSE06": 1.96}}, "−2": {"r²SCAN at the core": "2 Zn + 2 Te at 2.55–3.14 Å, 0.0 μB", "r²SCAN in the perfect crystal": "2 Zn + 2 Te at 2.74–3.05 Å, 0.0 μB", "binding_eV": {"r²SCAN": 2.77, "HSE06": 2.77}}, "−3": {"r²SCAN at the core": "3 Zn + 1 Te at 2.62–3.11 Å, 1.0 μB, but not stable while the clean core is neutral, so the core itself may hold these carriers", "r²SCAN in the perfect crystal": "not calculated"}}, "charge_levels": {"about": "Transitions between the charges that count, in eV above the perfect crystal's valence edge, so with no shallow, hydrogen-like ones. HSE06 has only the charges that r²SCAN makes stable, or nearly so, in or near its gap, at the core or in the crystal. The core's are given only within the window in which the clean core stays neutral, as judged by the clean array's bands and by opening or forming a bond to trap two carriers, with like trials of one.", "r²SCAN": {"crystal's_gap": 1.8, "in_the_perfect_crystal": {"+1/0": 0.32, "0/−1": 1.3, "−1/−2": 1.32}, "window": [0.44, 1.04], "at_the_core": {"0/−2": 0.58}, "binding_eV_with_the_Fermi_level_at_the_window's_ends": [1.3, 2.22]}, "HSE06": {"crystal's_gap": 2.24, "in_the_perfect_crystal": {"+2/+1": 0.19, "+1/0": 0.48, "0/−2": 1.58}, "window": [0.5, 1.39], "at_the_core": {"0/−2": 0.83}, "binding_eV_with_the_Fermi_level_at_the_window's_ends": [1.28, 2.4]}}, "by_place": {"about": "r²SCAN's binding at each unlike place that it relaxed, with the charge 0 there and in the perfect crystal. It leaves out 2 where the defect didn't hold that charge or the other dislocation changed, which may be lower.", "columns": ["x from the core's middle (Å)", "y", "the clean site's volume (% over the crystal's)", "nearest atoms", "binding (eV)"], "rows": [[0.0, 0.1, 14.9, "3 Te at 2.86–2.96 Å", 1.3], [-0.3, 0.2, 14.9, "1 Zn + 2 Te at 2.73–2.82 Å", 1.09], [-1.6, 3.8, -2.4, "3 Te at 2.83–3.00 Å", 0.06], [11.2, 9.5, 0.0, "3 Te at 2.90–2.92 Å", 0.0, "between the dislocations"]]}, "structures_in_r²SCAN": {"about": "Of the main states. Atoms are given in Å from the guest, with z along the line, and at the core y normal to {111}. The crystal's nearest neighbours are 2.65 Å apart. A Löwdin charge depends on its basis, and suits only a comparison of the two places.", "clean_core": {"period_ang": 4.32, "in_8.65_ang_of_line": {"rings_of_3_4_5_or_7_atoms": {}, "atoms_without_their_four_usual_neighbours": {"Zn bonded to 3 Te": 2}}, "shortest_and_longest_bonds_ang": {"Zn–Te": [2.56, 2.72]}, "least_and_greatest_bond_angle_deg": [93, 125]}, "at_the_core": {"ang_from_the_core's_middle": 1.5, "side": "away from the extra half-plane (stretched)", "clean_site's_Voronoi_volume_percent_over_the_crystal's": 14.9, "clean_site's_neighbours": {"Te": 3}, "electron's_potential_energy_at_the_clean_site_over_the_far_atoms'_eV": -0.73, "nearest_atoms": "2 Zn + 2 Te at 2.55–3.14 Å", "ang_off_its_site": 2.11, "host_atoms_that_moved_over_0.3_bonds": 1, "Lowdin_charge_e": -0.45, "moment_added_to_the_cell_muB": 0.0, "charge_correction_eV": 0.27, "atoms": ["Te 0.00 0.00 0.00", "Zn 2.29 0.89 0.71", "Te 0.10 -0.18 -2.83", "Zn -1.15 0.94 2.59", "Te 1.10 -0.29 2.93", "Zn 0.67 -2.85 2.03", "Te -3.46 -0.10 -0.89", "Zn 0.51 -2.81 -2.49", "Te -1.30 3.31 -1.33", "Te 1.87 -3.60 -0.23", "Zn -3.31 -2.68 -0.58", "Te 2.43 3.49 0.68", "Te -1.87 -3.62 1.64", "Te 4.63 -0.17 0.27", "Zn 1.07 4.29 -1.46", "Zn 2.23 0.74 -4.08", "Te -1.25 3.50 2.96"]}, "in_the_perfect_crystal": {"nearest_atoms": "3 Te at 2.90–2.91 Å", "ang_off_its_site": 0.97, "host_atoms_that_moved_over_0.3_bonds": 0, "Lowdin_charge_e": 0.05, "moment_added_to_the_cell_muB": 0.0, "relaxation_volume_from_the_cell's_pressure_ang3": 27.0, "atoms": ["Te 0.00 0.00 0.00", "Te 1.46 -0.05 -2.51", "Te 1.46 -0.05 2.51", "Te -2.91 -0.05 0.00", "Te 0.00 3.67 0.00", "Zn -2.58 -2.68 0.00", "Zn 1.29 -2.69 -2.23", "Zn 1.29 -2.69 2.23", "Te -1.25 -3.45 2.16", "Te -1.25 -3.45 -2.16", "Te 2.50 -3.45 0.00", "Zn -0.04 1.04 4.42", "Zn -0.04 1.04 -4.42", "Zn -3.82 1.04 2.25", "Zn -3.82 1.04 -2.25", "Zn 3.87 1.04 -2.18", "Zn 3.87 1.04 2.18"]}}, "run_times": ["r²SCAN relaxation of the host alone in the dipole's cell, with a search for lower electronic states, in our DFT code (576 atoms): 57 s on one H100.", "a search of a defect's sites and shapes, with the learned potential PET-MAD, 2 runs (576 atoms): 305 to 390 s each on 16 vCPUs (AMD EPYC 9755).", "r²SCAN relaxation of the defect in the dipole's cell, with a search for lower electronic states, in our DFT code, 29 runs (576 atoms): 59 to 477 s each on one H100.", "relaxations with a learned potential, and not DFT, 10 runs (576 atoms): 3 to 19 s each on one shared H100.", "r²SCAN relaxation of the host after the guest has left, in the dipole's cell, with a search for lower electronic states, in our DFT code, 8 runs (576 atoms): 57 to 100 s each on one H100.", "HSE06 single point of the defect in the dipole's cell, with a search for lower electronic states, in our DFT code, 4 runs (576 atoms): 132 to 139 s each on one H100.", "HSE06 single point of the host alone in the dipole's cell, with a search for lower electronic states, in our DFT code (576 atoms): 124 s on one H100.", "r²SCAN relaxation of carriers that the clean core traps, in the dipole's cell, with a search for lower electronic states, in our DFT code, 6 runs (576 atoms): 71 to 359 s each on one H100.", "HSE06 single point of carriers that the clean core traps, in the dipole's cell, with a search for lower electronic states, in our DFT code, 3 runs (576 atoms): 129 to 148 s each on one H100.", "dielectric-dependent r²SCAN hybrid single point of the defect in the dipole's cell, with a search for lower electronic states, in our DFT code (576 atoms): 192 s on one H100.", "dielectric-dependent r²SCAN hybrid single point of the host alone in the dipole's cell, with a search for lower electronic states, in our DFT code (576 atoms): 190 s on one H100.", "r²SCAN relaxation of the host alone in the perfect supercell, with a search for lower electronic states, in our DFT code (576 atoms): 49 s on one H100.", "r²SCAN relaxation of the defect in the perfect supercell, with a search for lower electronic states, in our DFT code, 23 runs (576 atoms): 60 to 141 s each on one H100.", "HSE06 single point of the defect in the perfect supercell, with a search for lower electronic states, in our DFT code, 5 runs (576 atoms): 131 to 149 s each on one H100.", "HSE06 single point of the host alone in the perfect supercell, with a search for lower electronic states, in our DFT code (576 atoms): 127 s on one H100.", "dielectric-dependent r²SCAN hybrid single point of the defect in the perfect supercell, with a search for lower electronic states, in our DFT code (576 atoms): 186 s on one H100.", "dielectric-dependent r²SCAN hybrid single point of the host alone in the perfect supercell, with a search for lower electronic states, in our DFT code (576 atoms): 191 s on one H100."]}